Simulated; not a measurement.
{"series": "Ions by the loss of CO from MnI(CO)ₙ, in the gas", "what_changes": "the number of CO ligands, n", "about": "These values are gathered from the members' own records, and the series may have further members that aren't given here. A pair of members is compared in the methods that have both. The methods disagree on it if two put it in opposite orders, each by more than any stated margin, and it's otherwise too close to tell if one is within that margin. Signs are counted likewise. A percentage is null where the mean size is within the margin. Agreement between methods doesn't show that they're right.", "quantities": [{"quantity": "the threshold at 0 K of dissociative ionisation, in eV", "methods_and_checks": ["A threshold is the least energy that an electron has to bring for the parts at rest, with no barrier or resonance calculated, and a negative one means that the step gives out energy. Single points in PySCF, in a triple-zeta basis with diffuse functions (quadruple zeta for CCSD(T)), on ωB97X-D3(BJ) structures, with a shared spin–orbit shift and, unless the value is vertical, zero-point energy. A member may never have been made. Each ion has the lowest form that any start reached. Other isomers weren't searched for, and may lie lower. The check that follows covers only the members that are marked as within it. On 16 measured thresholds of dissociative ionisation (of halomethanes, three hydrides and three carbonyls), ωB97M-V is off by a mean of 0.25 eV (2.1%), which passes the limit of 3% that was set beforehand, as do its trends."], "members": [{"member": "e⁻ + MnI(CO) → MnI⁺ + CO + 2 e⁻", "note": "In the reference determinant of CCSD(T), MnI(CO) is a mixture of spins (⟨S²⟩ is 6.60, against 6.00 for a pure quintet), which makes CCSD(T) and B2GP-PLYP-D3(BJ) less sure.", "ωB97M-V": 8.14, "PBE0-D3(BJ)": 8.32, "r²SCAN-D4": 8.58, "B2GP-PLYP-D3(BJ)": 7.86, "CCSD(T)": 8.02}, {"member": "e⁻ + MnI(CO)2 → MnI(CO)⁺ + CO + 2 e⁻", "note": "In the reference determinant of B2GP-PLYP-D3(BJ), MnI(CO)2 is a mixture of spins (⟨S²⟩ is 6.57, against 6.00 for a pure quintet), which makes B2GP-PLYP-D3(BJ) less sure.", "ωB97M-V": 7.7, "PBE0-D3(BJ)": 7.93, "r²SCAN-D4": 8.24, "B2GP-PLYP-D3(BJ)": 7.46, "CCSD(T)": 7.54}, {"member": "e⁻ + MnI(CO)3 → MnI(CO)2⁺ + CO + 2 e⁻", "note": "ωB97M-V is 0.55 eV from CCSD(T) for this value, so the main value is unsure. CCSD(T) is unsure, since its triples move it by 1.61 eV for this value. Its own record has more doubts.", "ωB97M-V": 7.43, "PBE0-D3(BJ)": 7.86, "r²SCAN-D4": 9.07, "B2GP-PLYP-D3(BJ)": 8.4, "CCSD(T)": 7.98}, {"member": "e⁻ + MnI(CO)4 → MnI(CO)3⁺ + CO + 2 e⁻", "note": "ωB97M-V lies 0.62 eV outside the other functionals' range for this value, so the main value is unsure. In smaller compounds of transition metals where it did so, CCSD(T) usually lay towards the others.", "ωB97M-V": 7.77, "PBE0-D3(BJ)": 8.39, "r²SCAN-D4": 9.6, "B2GP-PLYP-D3(BJ)": 9.12}, {"member": "e⁻ + MnI(CO)5 → MnI(CO)4⁺ + CO + 2 e⁻", "note": "The methods disagree on the spin of MnI(CO)4⁺: the quartet is lower in r²SCAN-D4, by up to 0.66 eV. The relaxed MnI(CO)4⁺ is taken as the sextet in every method. ωB97M-V lies 0.74 eV outside the other functionals' range for this value, so the main value is unsure. In smaller compounds of transition metals where it did so, CCSD(T) usually lay towards the others.", "ωB97M-V": 8.61, "PBE0-D3(BJ)": 9.35, "r²SCAN-D4": 10.67, "B2GP-PLYP-D3(BJ)": 10.22}], "agreement": {"margin": 0.05, "all methods": {"on_each_member's_sign": {"agree": 5, "disagree": 0}, "on_each_pair's_order": {"agree": 7, "disagree": 3}}, "PBE0-D3(BJ) against ωB97M-V": {"on_each_member's_sign": {"agree": 5, "disagree": 0}, "on_each_pair's_order": {"agree": 9, "disagree": 1}, "mean_difference": 0.44, "mean_absolute_difference_as_percent_of_the_mean_size": 5.5, "mean_absolute_difference_in_changes_between_members_as_percent_of_their_mean_size": 53.9}, "r²SCAN-D4 against ωB97M-V": {"on_each_member's_sign": {"agree": 5, "disagree": 0}, "on_each_pair's_order": {"agree": 7, "disagree": 3}, "mean_difference": 1.3, "mean_absolute_difference_as_percent_of_the_mean_size": 16.4, "mean_absolute_difference_in_changes_between_members_as_percent_of_their_mean_size": 161.8}, "B2GP-PLYP-D3(BJ) against ωB97M-V": {"on_each_member's_sign": {"agree": 5, "disagree": 0}, "on_each_pair's_order": {"agree": 7, "disagree": 3}, "mean_difference": 0.682, "mean_absolute_difference_as_percent_of_the_mean_size": 11.2, "mean_absolute_difference_in_changes_between_members_as_percent_of_their_mean_size": 191.8}, "CCSD(T) against ωB97M-V": {"on_each_member's_sign": {"agree": 3, "disagree": 0}, "on_each_pair's_order": {"agree": 1, "disagree": 1, "too_close_to_tell": 1}, "mean_difference": 0.09, "mean_absolute_difference_as_percent_of_the_mean_size": 3.6, "mean_absolute_difference_in_changes_between_members_as_percent_of_their_mean_size": 100.0}}}, {"quantity": "the threshold at 0 K of dissociative attachment, with the electron on what remains, in eV", "methods_and_checks": ["A threshold is the least energy that an electron has to bring for the parts at rest, with no barrier or resonance calculated, and a negative one means that the step gives out energy. Single points in PySCF, in a triple-zeta basis with diffuse functions (quadruple zeta for CCSD(T)), on ωB97X-D3(BJ) structures, with a shared spin–orbit shift and, unless the value is vertical, zero-point energy. A member may never have been made. Each ion has the lowest form that any start reached. Other isomers weren't searched for, and may lie lower. Thresholds of attachment aren't checked against measurements."], "members": [{"member": "e⁻ + MnI(CO) → MnI⁻ + CO", "note": "In the reference determinant of CCSD(T), MnI(CO) is a mixture of spins (⟨S²⟩ is 6.60, against 6.00 for a pure quintet), which makes CCSD(T) and B2GP-PLYP-D3(BJ) less sure.", "ωB97M-V": -1.09, "PBE0-D3(BJ)": -0.61, "r²SCAN-D4": -0.27, "B2GP-PLYP-D3(BJ)": -1.24, "CCSD(T)": -1.19}, {"member": "e⁻ + MnI(CO)2 → MnI(CO)⁻ + CO", "note": "In the reference determinant of B2GP-PLYP-D3(BJ), MnI(CO)2 is a mixture of spins (⟨S²⟩ is 6.57, against 6.00 for a pure quintet), which makes B2GP-PLYP-D3(BJ) less sure. In ωB97M-V, MnI(CO)⁻ is a mixture of spins (⟨S²⟩ is 4.53, against 3.75 for a pure quartet), and no energy is corrected for that.", "ωB97M-V": -0.59, "PBE0-D3(BJ)": -0.6, "r²SCAN-D4": -0.72, "B2GP-PLYP-D3(BJ)": -0.44, "CCSD(T)": -0.71}, {"member": "e⁻ + MnI(CO)3 → MnI(CO)2⁻ + CO", "note": "ωB97M-V is 0.55 eV from CCSD(T) for this value, so the main value is unsure. CCSD(T) is unsure, since its triples move it by 0.89 eV for this value. Its own record has more doubts.", "ωB97M-V": -1.18, "PBE0-D3(BJ)": -1.15, "r²SCAN-D4": -0.55, "B2GP-PLYP-D3(BJ)": 0.09, "CCSD(T)": -0.63}, {"member": "e⁻ + MnI(CO)4 → MnI(CO)3⁻ + CO", "note": "The double hybrid lies 0.84 eV outside the other functionals' range for this value. Either side may be wrong, as where one determinant describes a species badly. In the reference determinant of B2GP-PLYP-D3(BJ), MnI(CO)3⁻ is a mixture of spins (⟨S²⟩ is 1.70, against 0.75 for a pure doublet), which makes B2GP-PLYP-D3(BJ) less sure.", "ωB97M-V": -1.01, "PBE0-D3(BJ)": -1.02, "r²SCAN-D4": -1.07, "B2GP-PLYP-D3(BJ)": -0.18}, {"member": "e⁻ + MnI(CO)5 → MnI(CO)4⁻ + CO", "note": "In the reference determinant of B2GP-PLYP-D3(BJ), MnI(CO)4⁻ is a mixture of spins (⟨S²⟩ is 1.31, against 0.75 for a pure doublet), which makes B2GP-PLYP-D3(BJ) less sure.", "ωB97M-V": -1.09, "PBE0-D3(BJ)": -1.21, "r²SCAN-D4": -1.31, "B2GP-PLYP-D3(BJ)": -0.69}], "agreement": {"margin": 0.05, "all methods": {"on_each_member's_sign": {"agree": 4, "disagree": 1}, "on_each_pair's_order": {"agree": 2, "disagree": 8}}, "PBE0-D3(BJ) against ωB97M-V": {"on_each_member's_sign": {"agree": 5, "disagree": 0}, "on_each_pair's_order": {"agree": 6, "disagree": 2, "too_close_to_tell": 2}, "mean_difference": 0.074, "mean_absolute_difference_as_percent_of_the_mean_size": 13.1, "mean_absolute_difference_in_changes_between_members_as_percent_of_their_mean_size": 98.4}, "r²SCAN-D4 against ωB97M-V": {"on_each_member's_sign": {"agree": 5, "disagree": 0}, "on_each_pair's_order": {"agree": 4, "disagree": 5, "too_close_to_tell": 1}, "mean_difference": 0.208, "mean_absolute_difference_as_percent_of_the_mean_size": 37.5, "mean_absolute_difference_in_changes_between_members_as_percent_of_their_mean_size": 225.4}, "B2GP-PLYP-D3(BJ) against ωB97M-V": {"on_each_member's_sign": {"agree": 4, "disagree": 1}, "on_each_pair's_order": {"agree": 4, "disagree": 5, "too_close_to_tell": 1}, "mean_difference": 0.5, "mean_absolute_difference_as_percent_of_the_mean_size": 56.5, "mean_absolute_difference_in_changes_between_members_as_percent_of_their_mean_size": 279.4}, "CCSD(T) against ωB97M-V": {"on_each_member's_sign": {"agree": 3, "disagree": 0}, "on_each_pair's_order": {"agree": 1, "disagree": 2}, "mean_difference": 0.11, "mean_absolute_difference_as_percent_of_the_mean_size": 26.9, "mean_absolute_difference_in_changes_between_members_as_percent_of_their_mean_size": 113.6}}}]}